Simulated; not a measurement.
{"formula": "PdAu", "space_group": "C2/m", "property": "relaxed structure and formation energy", "method": {"name": "r²SCAN", "program": "dft", "known_error": "On alloys and other crystals with few anions or none in our tests, it missed measured formation enthalpies by 0.05 eV per atom and volumes by 1.5% on average. Its competing phases and elements may have used any of our builds. Put on one zero, their energies agreed within 0.13 meV per atom in nine of ten, but about one magnetic run in fifty ended in another state."}, "notes": ["A learned potential took the relaxation's first steps, and DFT finished it. No distortion of lower symmetry was looked for, except any that an order of spins or orbitals brings, so the crystal may be unstable against one.", "The values with spin–orbit coupling rest on a further run, with no atom moved. All the others leave it out.", "The hull is built from a list of measured and predicted phases of these elements, in the same method. Most of those were relaxed by a learned potential and then loosely by DFT, which in a few left the potential's cell as it was.", "In our tests the cohesive energies of 22 transition metals missed by 0.4 eV per atom on average, and a compound carries its elements' errors in proportion.", "The states at the Fermi level are averaged over about 0.1 eV.", "The formation energy is relative to fcc Pd (ferromagnetic in r²SCAN, unlike the real metal; the moments lower that metal by about 10 meV per Pd atom) and fcc Au."], "caution": "Some of these results are doubtful; see the notes after them.", "structure": {"cell": {"a": 9.417, "b": 2.86, "c": 4.886, "beta": 100.32}, "sites": [["Pd", "4i", 0.1265, 0, 0.3736], ["Au", "4i", 0.3768, 0, 0.1324]], "relaxed_in": "r²SCAN", "before_relaxation": {"source": "a calculated one from the Alexandria database", "space_group": "C2/m", "cell": {"a": 9.526, "b": 2.883, "c": 4.933, "beta": 100.33}, "sites": [["Pd", "4i", 0.1266, 0, 0.3741], ["Au", "4i", 0.3768, 0, 0.1319]]}}, "values": {"formation_energy_eV_per_atom": -0.091, "energy_above_hull_meV_per_atom": 20, "cohesive_energy_eV_per_atom": 3.85, "band_gap_eV": 0.0, "states_at_fermi_level_per_eV_per_atom": 0.53, "unenhanced_sommerfeld_coefficient_mJ_per_K2_per_mol_of_atoms": 1.26, "density_g_per_cm3": 15.56, "volume_Å3_per_atom": 16.19, "magnetic_order": "none", "formation_energy_with_spin_orbit_eV_per_atom": -0.101, "band_gap_with_spin_orbit_eV": 0.0, "states_at_fermi_level_with_spin_orbit_per_eV_per_atom": 0.56, "dimensions_of_bonding": 3, "is_polar": false, "nearest_neighbours_Å": {"Pd–Au": 2.81}, "neighbours": {"Pd": "7 Au (2 at 2.81, 3 at 2.82 and 2 at 2.85 Å) and 5 Pd (2 at 2.82, 2 at 2.86 and 1 at 2.87 Å) [cuboctahedron]", "Au": "7 Pd (2 at 2.81, 3 at 2.82 and 2 at 2.85 Å) and 5 Au (1 at 2.85, 2 at 2.86 and 2 at 2.88 Å) [cuboctahedron]"}, "lowest_mixture_of_other_formulas": [{"formula": "Pd5Au4", "space_group": "C2/m", "share_of_atoms": 0.562, "formation_energy_eV_per_atom": -0.093, "structure_is_from": "Alexandria"}, {"formula": "Pd3Au4", "space_group": "C2/m", "share_of_atoms": 0.438, "formation_energy_eV_per_atom": -0.109, "structure_is_from": "our own calculations"}], "energy_above_that_mixture_meV_per_atom": 9}, "notes_on_the_results": {"notes": ["The crystal lies 20 meV per atom above another structure of this formula, one from our own calculations in space group I4_1/amd. That structure has a formation energy of −0.111 eV per atom and 16.2 Å³ per atom, and is listed with 4 atoms in its primitive cell. On its own mesh of k-points, that structure's gap is zero in r²SCAN.", "No lower state came from starting with parallel spins. The first, coarse run had moments, which died in the relaxation."]}, "run_times": {"relaxation_and_ground_state": ["The learned potential PET-MAD, first guess at the structure, which DFT may not use (4 atoms): 15 s on 4 vCPUs (AMD EPYC).", "r²SCAN single point, 4 runs (4 atoms): from 6 s (128 k-points, spin-polarised) to 20 s (560 k-points, spin-polarised, light settings) on 4 vCPUs, summing to 45 s.", "r²SCAN relaxation, 3 runs (4 atoms, 6 steps): from 11 s (648 k-points, spin-polarised) to 40 s (3,430 k-points) on 16 vCPUs, summing to 62 s.", "r²SCAN single point with band energies (4 atoms, 756 k-points, bands at 928 k-points): 7 s on 16 vCPUs (AMD EPYC).", "r²SCAN single point with density of states (4 atoms, 2,000 k-points): 9 s on 16 vCPUs (AMD EPYC).", "r²SCAN+SOC single point with density of states (4 atoms, 2,000 k-points): 27 s on 16 vCPUs (AMD EPYC).", "Together these used 32 vCPU-minutes."]}}